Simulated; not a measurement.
{"formula": "Nb3V8Sb", "space_group": "P3m1", "property": "relaxed structure and formation energy", "method": {"name": "r²SCAN", "program": "dft", "known_error": "On alloys and other crystals with few anions or none in our tests, it missed measured formation enthalpies by 0.05 eV per atom and volumes by 1.5% on average. Its competing phases and elements may have used any of our builds. Put on one zero, their energies agreed within 0.13 meV per atom in nine of ten, but about one magnetic run in fifty ended in another state."}, "notes": ["A learned potential took the relaxation's first steps, and DFT finished it. No distortion of lower symmetry was looked for, except any that an order of spins or orbitals brings, so the crystal may be unstable against one.", "The values with spin–orbit coupling rest on a further run, with no atom moved. All the others leave it out.", "The hull is built from a list of measured and predicted phases of these elements, in the same method. Most of those were relaxed by a learned potential and then loosely by DFT, which in a few left the potential's cell as it was.", "In our tests the cohesive energies of 22 transition metals missed by 0.4 eV per atom on average, and a compound carries its elements' errors in proportion.", "The states at the Fermi level are averaged over about 0.1 eV.", "A label such as Nb1 counts that element's sites, in the structure's order.", "The formation energy is relative to bcc Nb, bcc V and rhombohedral Sb.", "Our list of phases has no other structure of this formula, so none was compared."], "structure": {"cell": {"a": 5.04, "c": 8.249}, "sites": [["Nb", "1a", 0, 0, 0], ["Nb", "1a", 0, 0, 0.3712], ["Nb", "1b", "1/3", "2/3", 0.4926], ["V", "1c", "2/3", "1/3", 0.436], ["V", "1c", "2/3", "1/3", 0.9381], ["V", "3d", 0.4986, 0.5014, 0.1862], ["V", "3d", 0.8357, 0.1643, 0.6806], ["Sb", "1b", "1/3", "2/3", 0.8691]], "relaxed_in": "r²SCAN", "before_relaxation": {"source": "a calculated one from the Alexandria database", "space_group": "P3m1", "cell": {"a": 5.063, "c": 8.292}, "sites": [["Nb", "1a", 0, 0, 0], ["Nb", "1a", 0, 0, 0.3711], ["Nb", "1b", "1/3", "2/3", 0.4921], ["V", "1c", "2/3", "1/3", 0.4352], ["V", "1c", "2/3", "1/3", 0.9376], ["V", "3d", 0.4981, 0.5019, 0.1865], ["V", "3d", 0.8361, 0.1639, 0.6803], ["Sb", "1b", "1/3", "2/3", 0.868]]}}, "values": {"formation_energy_eV_per_atom": -0.048, "energy_above_hull_meV_per_atom": 90, "cohesive_energy_eV_per_atom": 4.98, "band_gap_eV": 0.0, "states_at_fermi_level_per_eV_per_atom": 1.07, "unenhanced_sommerfeld_coefficient_mJ_per_K2_per_mol_of_atoms": 2.52, "density_g_per_cm3": 7.39, "volume_Å3_per_atom": 15.12, "magnetic_order": "none", "formation_energy_with_spin_orbit_eV_per_atom": -0.047, "band_gap_with_spin_orbit_eV": 0.0, "states_at_fermi_level_with_spin_orbit_per_eV_per_atom": 1.07, "dimensions_of_bonding": 3, "is_polar": true, "nearest_neighbours_Å": {"V–V": 2.48, "Nb–V": 2.91, "V–Sb": 2.96}, "neighbours": {"Nb1": "12 V (9 at 2.95 and 3 at 3.00 Å), 1 Nb at 3.06 Å and 3 Sb at 3.10 Å", "Nb2": "12 V (3 at 2.93, 6 at 2.95 and 3 at 2.96 Å) and 4 Nb (1 at 3.06 and 3 at 3.08 Å)", "Nb3": "12 V (3 at 2.91, 3 at 2.95 and 6 at 2.96 Å), 3 Nb at 3.08 Å and 1 Sb at 3.11 Å", "V1": "6 V (3 at 2.50 and 3 at 2.53 Å) and 6 Nb (3 at 2.95 and 3 at 2.96 Å) [icosahedron]", "V2": "6 V (3 at 2.52 and 3 at 2.59 Å), 3 Nb at 2.95 Å and 3 Sb at 2.97 Å [icosahedron]", "V3": "6 V at 2.50 to 2.54 Å, 5 Nb (1 at 2.91 and 4 at 2.95 Å) and 1 Sb at 2.99 Å [icosahedron]", "V4": "6 V at 2.48 to 2.59 Å, 4 Nb (1 at 2.93, 2 at 2.96 and 1 at 3.00 Å) and 2 Sb at 2.96 Å [icosahedron]", "Sb": "12 V (6 at 2.96, 3 at 2.97 and 3 at 2.99 Å) and 4 Nb (3 at 3.10 and 1 at 3.11 Å)"}, "lowest_mixture_of_other_formulas": [{"formula": "NbV2", "space_group": "P6_3/mmc", "share_of_atoms": 0.667, "formation_energy_eV_per_atom": -0.063, "structure_is_by_analogy": true}, {"formula": "V3Sb", "space_group": "Pm-3n", "share_of_atoms": 0.296, "formation_energy_eV_per_atom": -0.278, "structure_is_from": "the Materials Project"}, {"formula": "Nb3Sb", "space_group": "Pm-3n", "share_of_atoms": 0.037, "formation_energy_eV_per_atom": -0.364, "structure_is_from": "the Materials Project"}], "energy_above_that_mixture_meV_per_atom": 90}, "notes_on_the_results": {"notes": ["No lower state came from starting with parallel or opposed spins."]}, "run_times": {"relaxation_and_ground_state": ["The learned potential PET-OMat, first guess at the structure, which DFT may not use (12 atoms): 12 s on 4 vCPUs (Intel Xeon).", "r²SCAN single point, 16 runs (12 atoms): from 14 s (240 k-points, light settings) to 80 s (240 k-points, spin-polarised, light settings) on 4 vCPUs, summing to 8.6 min.", "r²SCAN single point, 5 runs (12 atoms, 240 k-points, spin-polarised, light settings): 23 to 40 s each on 16 vCPUs, summing to 2.4 min.", "r²SCAN relaxation (12 atoms, 243 k-points, 6 steps): 14 s on 16 vCPUs (AMD EPYC).", "r²SCAN single point with band energies (12 atoms, 288 k-points, bands at 173 k-points): 20 s on 16 vCPUs (AMD EPYC).", "r²SCAN single point with density of states (12 atoms, 144 k-points, 1,152-point k-mesh for the density of states): 31 s on 16 vCPUs (Intel Xeon).", "r²SCAN+SOC single point with density of states (12 atoms, 144 k-points, 1,152-point k-mesh for the density of states): 48 s on 16 vCPUs (AMD EPYC).", "Together these used 1.7 vCPU-hours."]}}